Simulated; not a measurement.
{"formula": "Y3MnAlS7", "space_group": "P6_3", "property": "surface energy and band edges", "of": {"face": "(1 0 -1 1)", "terminations": ["half a plane of S, with S at 0.17 Å and S at 0.85 Å beneath it as cut", "half a plane of S, with Y at 0.37 Å beneath it as cut"]}, "method": {"name": "r²SCAN on a slab", "program": "dft"}, "notes": ["The cut leaves half of one plane on each side, and a face that ends in a whole plane can have very different values.", "The Y–Mn pairs were taken for bonds by their distances alone. Here those atoms are at most weakly bonded to each other, so those pairs are better read as contacts.", "The slab's two sides differ, so its energy and stress are their means, and any pair of numbers is in the order of the terminations.", "The slab is bare and stoichiometric. A learned potential (PET-OMat) chose its cut.", "The remaining notes are on the crystal's structure and ground state.", "r²SCAN can choose the wrong magnetic order, or give one to a crystal that really has none."], "caution": "Some of these results are doubtful; see the notes after them.", "values": {"mean_surface_energy_J_per_m2": null, "ionisation_energy_eV": null, "electron_affinity_eV": null}, "structure": {"cell": {"a": 9.683, "c": 6.148}, "sites": [["Y", "6c", 0.1514, 0.3799, 0], ["Mn", "2a", 0, 0, 0.3217], ["Al", "2b", "1/3", "2/3", 0.4241], ["S", "2b", "1/3", "2/3", 0.7875], ["S", "6c", 0.0934, 0.5733, 0.2679], ["S", "6c", 0.1043, 0.2425, 0.5876]], "relaxed_in": "r²SCAN", "starting_structure": "a calculated one from the Materials Project", "slab": {"atoms": 120, "thickness_A": 24.8, "surface_cell": {"a": 9.68, "b": 11.47, "gamma": 65.0}}}, "ground_state": {"method": "r²SCAN", "program": "dft", "energy_above_hull_meV_per_atom": 12, "magnetic_order": "antiferromagnetic"}, "notes_on_the_results": {"notes": ["As cut, the slab has an electric field inside, from a polar cut or from charge that passes between its sides, and it wasn't relaxed. Another termination of this face needn't have one. Such a field tilts a slab's levels, and makes its energy depend on its thickness. So its figures are unreliable, and none is given as a value.", "The cut breaks 9.9 Y–S (2.75 to 2.99 Å), 3.0 Mn–S (2.61 Å), 2.0 Y–Mn (3.39 Å), 1.0 Al–S (2.23 Å) and 1.0 Mn–Mn (3.07 Å) bonds per nm², for the two new faces together.", "The remaining notes are on the crystal's structure and ground state.", "Without a U, the gap in r²SCAN of a compound with moments on an open d shell can be several times too narrow."], "on_the_method": {"known_error": "None applies, since it gives no value."}}, "run_times": {"this_property": ["The learned potential PET-OMat, first guess at the structure, which DFT may not use (24 atoms): 9 s on 4 vCPUs (AMD EPYC).", "The learned potential PET-OMat, screening and relaxations of candidate slabs, 5 runs: from 90 s (at most 96 atoms, 1 face) to 6.6 min (at most 96 atoms, 12 faces) on 16 vCPUs, summing to 16 min.", "r²SCAN relaxation in a fixed cell, 4 runs (spin-polarised, cell with vacuum): from 68 s (48 atoms, 6 k-points, 6 steps) to 4.9 min (144 atoms, 3 k-points, 7 steps) on 16 vCPUs (AMD EPYC), summing to 12 min.", "r²SCAN single point, 14 runs (spin-polarised): from 19 s (24 atoms, 36 k-points) to 7.8 min (120 atoms, 6 k-points, cell with vacuum) on 16 vCPUs (AMD EPYC), summing to 28 min.", "r²SCAN single point, 2 runs (120 atoms, 30 k-points, spin-polarised, cell with vacuum): 11 to 32 min each on 32 vCPUs.", "r²SCAN single point with band energies, 3 runs (spin-polarised): from 19 s (24 atoms, 36 k-points, bands at 1 k-point) to 8.9 min (144 atoms, 4 k-points, bands at 11 k-points, cell with vacuum) on 16 vCPUs (AMD EPYC), summing to 14 min.", "HSE06 single point with band energies (24 atoms, 36 k-points, bands at 3 k-points, spin-polarised): 2.5 min on 16 vCPUs (AMD EPYC).", "HSE06 single point (96 atoms, 2 k-points, spin-polarised, cell with vacuum): 64 min on 32 vCPUs (Intel Xeon).", "HSE06 single point (48 atoms, 4 k-points, spin-polarised, cell with vacuum): 54 min on 16 vCPUs (AMD EPYC).", "Together these used 91 vCPU-hours.", "These runs were for 5 cuts of its faces together."]}}